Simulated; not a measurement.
{"formula": "C16H36Ag2N4O5", "space_group": "C2", "property": "spin–orbit splittings at the band edges", "method": {"name": "r²SCAN with spin–orbit coupling", "program": "dft", "known_error": "In our tests on 11 semiconductors with no atom heavier than tellurium, r²SCAN's split-off energies were typically 5% under the measured ones (in Carrier and Wei, arXiv:cond-mat/0403409), while its gaps are usually too narrow, and its spin splittings have had only one test against measurement (Sakano et al., arXiv:1205.3005)."}, "notes": ["The bands, and so the gap, were made self-consistent with spin–orbit coupling, with no atom moved.", "Coordinates of k are in the reciprocal axes of the conventional cell.", "The remaining notes are on the crystal's structure and ground state.", "r²SCAN+rVV10 puts Cu's and Ag's filled d levels too high, so such a compound's gap is typically 0.6 to 1.1 eV too narrow, and can close."], "values": {"r²SCAN_gap_without_the_coupling_eV": 4.27, "r²SCAN_gap_with_the_coupling_eV": 4.25, "valence_top_at": "near k = (0.17, 0.5, −0.33)", "conduction_bottom_at": "zone-boundary point k = (1, 0, 0)", "valence_spin_splitting_meV": 3, "valence_spin_splitting_coefficient_α_eV_Å": "under 0.05", "conduction_spin_splitting_meV": 0, "conduction_spin_splitting_coefficient_α_eV_Å": "under 0.05"}, "structure": {"cell": {"a": 19.713, "b": 5.146, "c": 13.553, "beta": 128.69}, "sites": [["Ag", "4c", 0.1675, -0.0044, 0.0795], ["C", "4c", 0.0065, 0.5055, 0.272], ["C", "4c", 0.0358, 0.2846, 0.8228], ["C", "4c", 0.1046, 0.0116, 0.5427], ["C", "4c", 0.1433, 0.1462, 0.6682], ["C", "4c", 0.172, 0.9889, 0.5221], ["C", "4c", 0.2087, 0.4789, 0.2439], ["C", "4c", 0.2246, 0.0069, 0.778], ["C", "4c", 0.2479, 0.3439, 0.3687], ["O", "2a", 0, 0.7914, 0], ["O", "4c", 0.0122, 0.1321, 0.1726], ["O", "4c", 0.1179, 0.271, 0.8951], ["N", "4c", 0.1321, 0.3356, 0.1389], ["N", "4c", 0.2369, 0.6447, 0.102], ["H", "4c", -0.0092, 0.6767, 0.7735], ["H", "4c", 0.0034, 0.9075, 0.0603], ["H", "4c", 0.0321, 0.5589, 0.6986], ["H", "4c", 0.0476, 0.1185, 0.465], ["H", "4c", 0.0727, 0.4562, 0.354], ["H", "4c", 0.0817, 0.8169, 0.5426], ["H", "4c", 0.0922, 0.4603, 0.0655], ["H", "4c", 0.0966, 0.1554, 0.6863], ["H", "4c", 0.096, 0.2746, 0.1655], ["H", "4c", 0.1443, 0.8962, 0.4315], ["H", "4c", 0.1605, 0.3477, 0.6655], ["H", "4c", 0.1892, 0.6775, 0.2479], ["H", "4c", 0.1916, 0.185, 0.5175], ["H", "4c", 0.1952, 0.5243, 0.0269], ["H", "4c", 0.1983, 0.331, 0.3811], ["H", "4c", 0.2062, 0.8081, 0.7842], ["H", "4c", 0.214, 0.1913, 0.9014], ["H", "4c", 0.2352, 0.6432, 0.6359]], "relaxed_in": "r²SCAN+rVV10", "starting_structure": "a measured one from the Crystallography Open Database"}, "ground_state": {"method": "r²SCAN+rVV10", "program": "dft", "energy_above_hull_meV_per_atom": 95, "magnetic_order": "none"}, "notes_on_the_results": {"notes": ["Without the coupling, neither edge is a threefold level that lies clear of the other bands, so no split-off energy is given.", "Spins at the valence edge: the band's two branches lie 3.0 meV apart. The edge lies 0.107 Å⁻¹ from the zone-boundary point k = (0.5, 0.5, −0.5), where time reversal makes them meet, and 1.1 meV higher than the band there. Near that point they have no splitting that is linear in k, or one with a coefficient under 0.05 eV Å. The fit gives about 0.018, which is too small to be resolved here.", "Spins at the conduction edge: the band's two branches lie within 1 meV of each other. Near the zone-boundary point k = (1, 0, 0) they have no splitting that is linear in k, or one with a coefficient under 0.05 eV Å. The fit gives about 0.013, which is too small to be resolved here."]}, "run_times": {"this_property": ["r²SCAN single point, 2 runs (63 atoms): 15 s (24 k-points) and 23 s (81 k-points) on 16 vCPUs (AMD EPYC).", "r²SCAN single point with band energies, 3 runs (63 atoms, 24 k-points): from 16 s (bands at 15 k-points) to 48 s (bands at 65 k-points) on 16 vCPUs (AMD EPYC), summing to 88 s.", "r²SCAN+SOC single point with band energies (63 atoms, 24 k-points, with a search for the band edges over many further k-points): 2.6 min on 16 vCPUs (AMD EPYC).", "Together these used 76 vCPU-minutes."]}}